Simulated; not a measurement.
{"formula": "BaSr2TiO5", "space_group": "Immm", "property": "relaxed structure and formation energy", "method": {"name": "r²SCAN", "program": "dft", "known_error": "On oxides and halides in our tests, it missed measured formation enthalpies by 0.07 eV per atom and volumes by 1% on average. Its competing phases and elements may have used any of our builds. Put on one zero, their energies agreed within 0.13 meV per atom in nine of ten, but about one magnetic run in fifty ended in another state."}, "notes": ["A learned potential took the relaxation's first steps, and DFT finished it. No distortion of lower symmetry was looked for, except any that an order of spins or orbitals brings, so the crystal may be unstable against one.", "The hull is built from a list of measured and predicted phases of these elements, in the same method. Most of those were relaxed by a learned potential and then loosely by DFT, which in a few left the potential's cell as it was.", "In our tests the cohesive energies of 22 transition metals missed by 0.4 eV per atom on average, and a compound carries its elements' errors in proportion.", "A label such as O1 counts that element's sites, in the structure's order.", "The formation energy is relative to bcc Ba, fcc Sr (ferromagnetic in r²SCAN, unlike the real metal; the moments lower that metal by about 8 meV per Sr atom), ω-Ti (lower in r²SCAN than its usual form) and O₂ molecules.", "Our list of phases has no other structure of this formula, so none was compared.", "In a wide-gap oxide of Ti, V, Nb, Ta, Mo or W, the gap in r²SCAN is typically 0 to 15% below the measured edge of absorption, by our tests."], "values": {"formation_energy_eV_per_atom": -3.211, "energy_above_hull_meV_per_atom": 29, "cohesive_energy_eV_per_atom": 5.94, "band_gap_eV": 3.18, "gap_is_direct": true, "least_direct_gap_eV": 3.18, "density_g_per_cm3": 5.37, "volume_Å3_per_atom": 15.14, "magnetic_order": "none", "dimensions_of_bonding": 3, "is_polar": false, "nearest_neighbours_Å": {"Ti–O": 1.94, "Sr–O": 2.5, "Ba–O": 2.91}, "neighbours": {"Ba": "10 O (8 at 2.91 and 2 at 2.99 Å)", "Sr": "7 O (2 at 2.50, 1 at 2.51 and 4 at 2.60 Å)", "Ti": "6 O (2 at 1.94 and 4 at 2.01 Å) [TiO₆ octahedron]", "O1": "2 Ti at 1.94 Å (180° apart), 2 Sr at 2.51 Å and 2 Ba at 2.99 Å", "O2": "1 Ti at 2.01 Å, 3 Sr (1 at 2.50 and 2 at 2.60 Å) and 2 Ba at 2.91 Å"}, "shortest_distances_of_other_pairs_Å": {"Sr–Ti": 3.17, "Ba–Ti": 3.57, "Sr–Sr": 3.67, "Ba–Ba": 3.88, "Ti–Ti": 3.88, "Ba–Sr": 3.88}, "lowest_mixture_of_other_formulas": [{"formula": "Ba2TiO4", "space_group": "P2_1/c", "share_of_atoms": 0.389, "formation_energy_eV_per_atom": -3.286, "structure_is_from": "the Materials Project"}, {"formula": "Sr2TiO4", "space_group": "I4/mmm", "share_of_atoms": 0.389, "formation_energy_eV_per_atom": -3.346, "structure_is_from": "the Materials Project"}, {"formula": "SrO", "space_group": "Fm-3m", "share_of_atoms": 0.222, "formation_energy_eV_per_atom": -2.976, "structure_is_from": "the Materials Project"}], "energy_above_that_mixture_meV_per_atom": 29}, "structure": {"cell": {"a": 3.878, "b": 5.987, "c": 11.74}, "sites": [["Ba", "2a", 0, 0, 0], ["Sr", "4j", 0.5, 0, 0.2863], ["Ti", "2c", 0.5, 0.5, 0], ["O", "2d", 0.5, 0, 0.5], ["O", "8l", 0, 0.2309, 0.376]], "relaxed_in": "r²SCAN", "before_relaxation": {"source": "a calculated one from the Alexandria database", "space_group": "Immm", "cell": {"a": 3.916, "b": 6.044, "c": 11.85}, "sites": [["Ba", "2a", 0, 0, 0], ["Sr", "4j", 0.5, 0, 0.2867], ["Ti", "2c", 0.5, 0.5, 0], ["O", "2d", 0.5, 0, 0.5], ["O", "8l", 0, 0.2309, 0.3756]]}}, "notes_on_the_results": {"notes": ["Through its 10 O, Ba shares faces with 2 Ba, 4 Sr and 4 Ti, edges with 4 Sr, and corners with 2 Ba and 8 Sr. Through its 7 O, Sr shares faces with 2 Ba and 2 Ti, edges with 2 Ba and 6 Sr, and corners with 4 Ba, 1 Sr and 2 Ti. Through its 6 O, Ti shares faces with 4 Ba and 4 Sr, and corners with 4 Sr and 2 Ti (Ti–O–Ti 180°).", "No moments survive from a start with parallel spins.", "The band gap is direct, at Γ."]}, "run_times": {"relaxation_and_ground_state": ["The learned potential PET-MAD, first guess at the structure, which DFT may not use (9 atoms): 12 s on 4 vCPUs (AMD EPYC).", "r²SCAN single point, 2 runs (9 atoms): 9 s (64 k-points, spin-polarised) and 15 s (320 k-points) on 4 vCPUs (AMD EPYC).", "r²SCAN relaxation (9 atoms, 64 k-points, 5 steps): 12 s on 4 vCPUs (AMD EPYC).", "r²SCAN single point with band energies, 2 runs (9 atoms, 64 k-points): 6 s (bands at 4 k-points) and 17 s (bands at 96 k-points) on 4 vCPUs (AMD EPYC).", "Together these used 4.7 vCPU-minutes."]}}